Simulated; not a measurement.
{"formula": "Ta3Ga2", "space_group": "P4/mbm", "property": "phonon-limited electrical resistivity", "method": {"name": "Harmonic phonons and their coupling to the electrons by linear response in PBEsol, with spin–orbit coupling, and then the Boltzmann equation, whose result our own script scales to the converged plasma energy", "program": "dft", "known_error": "In our tests on 16 heavy metals it gave 0.6 to 1.3 times the measured resistivities, and typically 0.85 times."}, "notes": ["The mesh of phonons stands for a supercell 12 Å wide. The electrons' smearing of 0.4 eV, with which the phonons were calculated, can hide a weak charge-density wave. For the sums over the Fermi surface, the phonons and their coupling were interpolated onto a much denser mesh.", "The resistivity that is given without an axis is the inverse of the conductivity's mean over directions, the mean free path is a mean too, and the plasma energy a root mean square.", "In our tests on 19 superconductors, which were without spin–orbit coupling, λ in PBEsol missed the value inferred from experiment by a factor of 1.4 on average.", "It's in PBEsol since we don't run r²SCAN's linear response with spin–orbit coupling."], "caution": "Some of these results are doubtful; see the notes after them.", "values": {"resistivity_300K_microohm_cm": 19, "resistivity_by_axis_300K_microohm_cm": {"a": 28, "c": 11}, "resistivity_rise_300K_percent_per_K": 0.36, "resistivity_77K_microohm_cm": 3.1, "resistivity_of_8nm_wire_along_best_of_three_axes_300K_microohm_cm": 22, "current_weighted_mean_free_path_300K_nm": 11, "drude_lifetime_300K_fs": 20, "electronic_thermal_conductivity_by_wiedemann_franz_300K_W_per_m_K": 40, "plasma_energy_eV": 3.6, "plasma_energy_by_axis_eV": {"a": 2.9, "c": 4.7}, "root_mean_square_fermi_speed_1e6_m_per_s": 0.5, "states_of_both_spins_at_fermi_level_per_eV_per_atom": 0.32, "electron_phonon_coupling_lambda": 0.2, "transport_electron_phonon_coupling": 0.21, "phonon_energy_below_which_half_of_the_transport_coupling_lies_meV": 14, "phonon_energy_below_which_half_of_the_resistivity_at_77K_lies_meV": 13}, "structure": {"cell": {"a": 6.854, "c": 3.495}, "sites": [["Ta", "2a", 0, 0, 0], ["Ta", "4h", 0.1753, 0.6753, 0.5], ["Ga", "4g", 0.3744, 0.8744, 0]], "relaxed_in": "r²SCAN", "starting_structure": "a calculated one from the Materials Project"}, "ground_state": {"method": "r²SCAN", "program": "dft", "energy_above_hull_meV_per_atom": 0, "magnetic_order": "none"}, "notes_on_the_results": {"notes": ["The values aren't for the structure given, but for the one to which it relaxes again in PBEsol without spin–orbit coupling, where its volume is 1.4% smaller.", "In μΩ cm, the resistivity is 1207 times the transport coupling, λ_tr, over the square of the plasma energy in eV, times 0.96 for how fully 300 K excites the phonons, and times 1.00 for the rest: the current favours the states that scatter least, and the bands change within kT of the Fermi level. The rise with temperature and the value at 77 K are by Ziman's formula, which at 77 K lay 10 to 80% above the full Boltzmann equation in our tests.", "The wire is a square one along c, the best of three directions at right angles, whose walls scatter every electron diffusely. Wires in other directions may differ: in our two tests on cubic metals, they gave up to 7% more in NiAl, and about twice as much in ReO₃.", "The mean free path isn't scaled to the converged plasma energy, and its convergence with the mesh for the Fermi surface wasn't checked. With an eighth of the points on the mesh for the Fermi surface, the resistivity comes out within 1%, and the wire's differs by under 1%. The full mesh's density of states is within 3% of the converged one. The phonons' own mesh wasn't refined. At q = (0.5, 0, 0) and q = (0.5, 0, 0.5) in the reciprocal axes of the cell that is given, where a distortion would double the primitive cell, the phonons are merely interpolated, so an instability there could be missed."]}, "run_times": {"this_property": ["PBEsol single point, 2 runs (10 atoms): 5 s (72 k-points) and 13 s (500 k-points) on 4 vCPUs (AMD EPYC).", "PBEsol relaxation (10 atoms, 224 k-points, 5 steps): 15 s on 4 vCPUs (AMD EPYC).", "PBEsol+SOC DFPT electron–phonon coupling with its ground state, Boltzmann resistivity and Eliashberg equations (10 atoms, 216 k-points, 8-point q-mesh, 4,096-point fine k- and q-mesh): 3.1 h on 60 vCPUs (Intel Xeon).", "Together these used 184 vCPU-hours."]}}